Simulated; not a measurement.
{"formula": "Rb2CaCdCl6", "space_group": "Fm-3m", "property": "refractive index and optical absorption", "method": {"name": "r²SCAN+rVV10 by independent particles, moved to HSE06's gap, without excitons, local fields, phonons or spin–orbit coupling", "program": "dft", "known_error": "In our tests on 54 crystals with direct gaps over 1.2 eV, it missed the refractive index measured below the gap by 3% on average, while Abbe numbers were about a quarter too high, and absorption near the edge was often only half the measured."}, "notes": ["The onsets rest on HSE06's gap, which is too narrow in such halides, and leave out excitons, which lower a real edge and so take back part of that error. In our tests on five, that gap lay from 1.5 eV under the measured edge of absorption to 0.3 above it.", "The remaining notes are on the crystal's structure and ground state.", "The gap of a halide in r²SCAN+rVV10 is typically 25 to 35% too narrow, by our tests."], "structure": {"cell": {"a": 10.505}, "sites": [["Rb", "8c", 0.25, 0.25, 0.25], ["Ca", "4a", 0, 0, 0], ["Cd", "4b", 0.5, 0.5, 0.5], ["Cl", "24e", 0.2535, 0, 0]], "relaxed_in": "r²SCAN+rVV10", "starting_structure": "a calculated one from the Alexandria database"}, "values": {"refractive_index_at_long_wavelengths": 1.67, "electronic_permittivity": 2.8, "refractive_index_at_589_nm": 1.7, "abbe_number": 44, "onset_of_direct_absorption_at_1_per_μm_eV": 6.04, "onset_above_band_gap_eV": 0.36, "onset_of_direct_absorption_at_10_per_μm_eV": 6.5, "direct_absorption_at_589_nm_per_μm": 0, "efficiency_of_an_ideal_solar_cell_0.5_μm_thick_by_direct_absorption_percent": 0.0}, "ground_state": {"method": "r²SCAN+rVV10", "program": "dft", "energy_above_hull_meV_per_atom": 24, "magnetic_order": "none"}, "notes_on_the_results": {"notes": ["Every transition is moved up by 0.76 eV, which makes the least direct gap 5.69 eV, as in HSE06. That is also its band gap.", "The transition across r²SCAN+rVV10's least direct gap, at Γ, is forbidden or nearly so: its Kane energy 2|p|²/m is under 0.01 eV. The first transition at that point whose mean Kane energy is 1 eV or more lies 0.37 eV higher.", "Direct absorption that is under 1 per μm, but can still matter in a thick piece, begins at the least direct gap of 5.69 eV.", "Up to 13 eV, the mean ε₂, smoothed by 0.1 eV, has peaks of 1.4 at 6.7 eV, 5.2 at 8.3 eV, 4.6 at 9.9 eV and 3.0 at 11.1 eV."]}, "run_times": {"this_property": ["HSE06 single point with band energies (10 atoms, 16 k-points, bands at 2 k-points): 10 s on 16 vCPUs (Intel Xeon).", "r²SCAN+rVV10 single point with independent-particle optics (10 atoms, 4×4×4 k-mesh, 102 bands, k·p interpolation between the k-points): 32 s on 4 vCPUs (Intel Xeon).", "r²SCAN+rVV10 single point with independent-particle optics (10 atoms, 4×4×4 k-mesh, 1 k-point for the optics, 34 empty bands): 22 s on 4 vCPUs (Intel Xeon).", "Together these used 6.3 vCPU-minutes."]}}